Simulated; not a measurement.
{"material": "amorphous Si₅₉Zn₂₃Y₁₁Na₇ oxide", "family": "silicate glasses and oxynitrides", "design": {"base": "Si", "second": "Zn", "second_percent": 23, "third": "Y", "third_percent": 11, "fourth": "Na", "fourth_percent": 7, "nitrogen": 0}, "nominal_atomic_percent": {"Na": 2.68, "O": 61.69, "Si": 22.61, "Y": 4.21, "Zn": 8.81}, "method": "One cell of this glass, which learned potentials quenched from the melt and DFT then relaxed. One cell's values scatter about the glass's. Springs kept the hot anions from pairing. So fast a quench leaves more disorder than a real glass has, and the composition may really crystallise or unmix. VASP then calculated the cells in r²SCAN+rVV10 at one k-point, without spin. A cell counts as relaxed if no force is over 0.15 eV/Å. A learned potential proposes how the ions follow a strain or a field, and directions in which it slides are pinned. That can leave one cell's modulus a fifth too high. The moduli are Voigt's averages, an upper bound. Neighbours are counted within 1.32 times the cation's usual distance to its three nearest anions, and their means are over the cations. The mean bond length averages each kind of bond's median. The formation energy is from the elements' crystals and molecules, whose runs had their own cutoff and k-meshes, with no correction. The electrons' responses are plain r²SCAN's. The spectrum is of independent electrons on a finer mesh, with the empty bands raised by HSE06's shift. Tauc's line is fitted where α is 30,000 to 200,000 per cm, and no gap is given where it ends well below the cells' lowest transitions. The index is at 633 nm, from ε∞ in a finite field, with that spectrum's dispersion.", "check_against_measurements": {"summary": "Against measurements on dense films and bulk glasses of oxides and oxynitrides, this method's mean error, and its root-mean-square error in a change, were: density 1% low and 5% (45 cases); Young's modulus 18% low and 21% (29 cases); index 1% high and 3% (34 cases); dielectric constant κ 3% low and 37% (76 cases); Tauc gap 13% low and 23% (31 cases, and 1 with no value). Over amorphous materials of all sorts, they were 1% high and 2% for 50 bond lengths, and 1% high and 13% for 53 coordination numbers. No formation energy or thermal conductivity was compared.", "properties": {"density": {"bar": "met", "least_change_taken_as_resolved": "12%"}, "Young's modulus": {"bar": "missed, with an error in a change of 21% (23% among films), against a bar of 11% and 64% for predicting no change", "least_change_taken_as_resolved": "26%"}, "refractive index": {"bar": "missed, with an error in a change of 4.1% among films, against a bar of 3.5% and 19% for predicting no change", "least_change_taken_as_resolved": "7%"}, "dielectric constant κ": {"bar": "missed, with an error in a change of 37% (45% among films), against a bar of 15% and 90% for predicting no change", "least_change_taken_as_resolved": "57%"}, "Tauc gap": {"bar": "missed, with an error in a change of 23%, against a bar of 9% and 39% for predicting no change", "least_change_taken_as_resolved": "26%"}, "mean bond length": {"bar": "missed, with an error in a change of 2.7% among films, against a bar of 2% and 22% for predicting no change", "least_change_taken_as_resolved": "4%"}, "mean coordination number": {"bar": "missed, with an error in a change of 13% (15% among films), against a bar of 10% and 69% for predicting no change", "least_change_taken_as_resolved": "17%"}}}, "atoms_in_the_cell": {"Na": 2, "O": 62, "Si": 23, "Y": 4, "Zn": 9}, "density_g_per_cm3": 3.214, "youngs_modulus_gpa": 73.302, "mean_coordination": 4.368, "mean_bond_length_angstrom": 1.882, "formation_energy_ev_per_atom": -2.772, "static_dielectric_constant": 6.78, "refractive_index": 1.619, "tauc_gap_ev": 5.536, "bulk_modulus_gpa": 49.697, "shear_modulus_gpa": 29.223, "electronic_dielectric_constant": 2.581, "hse06_gap_between_levels_at_gamma_ev": 5.145, "failures": [], "structure_from_the_learned_potential": {"cubic_cell_side_angstrom": 11.177, "positions_angstrom": {"Na": [[3.025, 8.59, 2.823], [3.175, 3.031, 7.061]], "O": [[9.297, 9.358, 4.308], [10.826, 5.442, 0.534], [9.181, 6.533, 2.465], [10.966, 0.804, 9.615], [5.446, 3.659, 6.088], [9.817, 9.577, 9.197], [6.705, 9.212, 9.578], [8.98, 6.95, 5.067], [0.025, 7.494, 8.969], [7.725, 2.155, 0.827], [3.385, 10.27, 7.579], [1.832, 10.666, 3.097], [4.66, 9.078, 5.659], [3.529, 6.909, 0.993], [10.711, 5.117, 4.104], [1.727, 1.027, 6.925], [2.941, 7.355, 4.77], [0.924, 10.813, 0.565], [5.575, 6.945, 10.45], [2.228, 0.113, 9.516], [1.566, 2.148, 11.125], [10.207, 8.536, 6.705], [1.677, 5.696, 2.592], [0.735, 8.579, 1.984], [0.873, 9.808, 7.842], [4.239, 4.803, 2.425], [6.329, 2.531, 3.594], [6.234, 1.056, 10.233], [5.478, 6.643, 4.942], [5.211, 3.548, 10.851], [8.954, 4.968, 9.574], [4.04, 9.139, 10.836], [1.627, 6.208, 7.446], [3.068, 7.029, 9.559], [2.447, 4.481, 0.521], [7.985, 7.311, 0.134], [9.681, 3.081, 2.38], [8.076, 4.701, 4.088], [8.106, 4.691, 0.85], [4.103, 6.864, 7.16], [7.646, 8.934, 6.337], [0.908, 2.716, 3.641], [4.115, 1.887, 9.206], [6.512, 6.128, 2.059], [7.721, 6.983, 8.689], [10.162, 2.956, 5.513], [1.487, 4.233, 5.589], [8.842, 0.428, 7.998], [8.675, 0.128, 10.681], [10.055, 3.195, 11.044], [5.748, 10.885, 7.464], [8.438, 0.73, 3.952], [7.654, 4.822, 7.16], [10.683, 0.27, 5.154], [0.344, 4.82, 9.279], [6.693, 10.995, 1.349], [3.388, 4.6, 8.59], [10.002, 5.855, 7.414], [7.566, 2.271, 6.188], [10.45, 10.854, 2.536], [6.492, 3.027, 8.535], [4.223, 0.549, 5.421]], "Si": [[4.044, 7.559, 10.734], [8.969, 8.471, 5.634], [10.324, 4.686, 10.37], [8.857, 3.263, 1.038], [0.189, 3.719, 4.776], [3.11, 6.122, 8.202], [7.358, 0.69, 0.204], [6.789, 3.46, 7.003], [1.114, 0.713, 10.573], [4.317, 7.461, 5.643], [0.23, 6.067, 8.214], [0.682, 10.178, 2.048], [1.944, 10.985, 7.918], [8.551, 5.687, 8.169], [9.698, 10.883, 3.976], [7.011, 7.677, 10.0], [9.225, 5.81, 3.991], [7.964, 6.254, 1.375], [9.586, 0.0, 9.363], [4.575, 10.485, 6.426], [5.527, 2.489, 9.69], [10.81, 8.841, 8.155], [3.003, 5.489, 1.646]], "Y": [[4.677, 10.682, 9.515], [0.678, 3.492, 1.547], [5.869, 4.841, 3.987], [1.578, 0.853, 4.722]], "Zn": [[5.626, 4.907, 0.848], [8.516, 2.769, 4.175], [9.416, 1.377, 6.421], [6.837, 0.905, 2.832], [0.14, 6.893, 1.641], [7.441, 9.987, 7.844], [5.689, 1.802, 5.251], [3.047, 3.476, 10.154], [1.958, 5.817, 4.683]]}}, "structure_relaxed_by_dft": {"cubic_cell_side_angstrom": 11.074, "positions_angstrom": {"Na": [[3.056, 8.542, 2.794], [3.132, 2.994, 7.008]], "O": [[9.27, 9.226, 4.229], [10.712, 5.369, 0.491], [9.11, 6.481, 2.445], [10.9, 0.799, 9.5], [5.35, 3.6, 6.068], [9.729, 9.466, 9.184], [6.639, 9.189, 9.454], [8.813, 6.867, 5.048], [11.04, 7.336, 8.923], [7.603, 2.124, 0.891], [3.36, 10.117, 7.476], [1.868, 10.57, 3.034], [4.668, 9.03, 5.524], [3.539, 6.87, 1.03], [10.617, 5.086, 4.111], [1.671, 0.981, 6.876], [2.896, 7.337, 4.758], [0.924, 10.654, 0.519], [5.526, 6.914, 10.307], [2.258, 0.086, 9.425], [1.593, 2.117, 11.045], [10.045, 8.446, 6.681], [1.64, 5.64, 2.59], [0.738, 8.468, 1.992], [0.882, 9.622, 7.812], [4.177, 4.72, 2.422], [6.205, 2.46, 3.576], [6.179, 1.047, 10.138], [5.428, 6.553, 4.91], [5.146, 3.512, 10.775], [8.854, 4.904, 9.429], [4.019, 9.11, 10.787], [1.641, 6.187, 7.36], [2.999, 7.005, 9.514], [2.407, 4.494, 0.484], [7.926, 7.279, 0.113], [9.604, 3.054, 2.38], [7.985, 4.622, 4.021], [8.022, 4.655, 0.828], [4.109, 6.927, 7.147], [7.515, 8.948, 6.195], [0.921, 2.7, 3.617], [4.084, 1.894, 9.064], [6.436, 6.103, 2.047], [7.694, 6.978, 8.562], [10.083, 2.927, 5.504], [1.512, 4.184, 5.579], [8.756, 0.42, 7.952], [8.625, 0.156, 10.639], [9.927, 3.113, 10.923], [5.685, 10.915, 7.307], [8.34, 0.686, 3.915], [7.544, 4.832, 7.029], [10.608, 0.251, 5.109], [0.349, 4.677, 9.143], [6.592, 10.82, 1.335], [3.42, 4.603, 8.502], [9.937, 5.751, 7.269], [7.51, 2.253, 6.136], [10.373, 10.777, 2.486], [6.501, 3.035, 8.495], [4.067, 0.56, 5.317]], "Si": [[4.011, 7.53, 10.663], [8.847, 8.401, 5.565], [10.213, 4.595, 10.235], [8.759, 3.221, 1.046], [0.207, 3.688, 4.766], [3.113, 6.125, 8.142], [7.272, 0.663, 0.233], [6.723, 3.441, 6.945], [1.139, 0.692, 10.469], [4.297, 7.424, 5.592], [0.246, 5.951, 8.109], [0.698, 10.066, 2.016], [1.923, 10.825, 7.847], [8.48, 5.656, 8.032], [9.624, 10.768, 3.928], [6.96, 7.65, 9.874], [9.119, 5.748, 3.968], [7.884, 6.223, 1.355], [9.511, 11.069, 9.315], [4.512, 10.412, 6.313], [5.486, 2.482, 9.597], [10.681, 8.704, 8.126], [2.967, 5.454, 1.645]], "Y": [[4.642, 10.599, 9.409], [0.685, 3.458, 1.54], [5.781, 4.744, 3.973], [1.63, 0.844, 4.669]], "Zn": [[5.576, 4.859, 0.859], [8.432, 2.7, 4.161], [9.385, 1.348, 6.394], [6.712, 0.839, 2.825], [0.092, 6.807, 1.631], [7.364, 9.978, 7.722], [5.625, 1.742, 5.261], [3.014, 3.47, 10.041], [1.93, 5.788, 4.659]]}}, "run_times": ["melt and quench on the learned potential PET-MAD-S 1.6 (with VASP's single points, to correct its pressure), 6 runs (99 to 104 atoms): 3,799 to 11,178 s each on 4 vCPUs (AMD EPYC, Intel Xeon).", "r²SCAN+rVV10 relaxation in VASP, 6 runs (99 to 104 atoms): 530 to 2,215 s each on 16 vCPUs (AMD EPYC, Intel Xeon).", "r²SCAN response to a field in VASP, 4 runs (99 to 101 atoms): 1,689 to 2,346 s each on 16 vCPUs (AMD EPYC, Intel Xeon).", "r²SCAN+rVV10 force constants in VASP, 4 runs (99 to 101 atoms): 1,335 to 1,769 s each on 16 vCPUs (AMD EPYC).", "r²SCAN+rVV10 elastic constants in VASP, 6 runs (99 to 104 atoms): 1,682 to 2,975 s each on 16 vCPUs (AMD EPYC, Intel Xeon).", "HSE06 levels in VASP, 4 runs (99 to 101 atoms): 178 to 464 s each on 16 vCPUs (AMD EPYC).", "r²SCAN optical spectrum in VASP, 4 runs (99 to 101 atoms): 483 to 1,091 s each on 16 vCPUs (AMD EPYC, Intel Xeon).", "r²SCAN response to a field in VASP (again, by damped steps, as the Born charges had missed their sum rule) (101 atoms): 1,576 s on 16 vCPUs (Intel Xeon)."]}